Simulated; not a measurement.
{"formula": "KBeScSe3", "space_group": "Cmcm", "property": "electric field gradients and quadrupole couplings", "method": {"name": "r²SCAN", "program": "dft", "known_error": "In our tests on 74 crystals, 83 quadrupole couplings of various elements lay typically 10% from the measured ones, and within 25% four times in five, though small ones can be far off."}, "notes": ["The gradients are for atoms at rest. Vzz is the tensor's principal value of largest size. A coupling is the size of eQVzz/h, for the isotope's tabulated quadrupole moment Q (Stone, IAEA, INDC(NDS)-0833, 2021). A site's number counts its element's sites in the structure's order.", "The remaining notes are on the crystal's structure and ground state.", "The gap in r²SCAN is typically 20 to 30% too narrow, by our tests."], "structure": {"cell": {"a": 3.854, "b": 14.614, "c": 10.312}, "sites": [["K", "4c", 0, 0.2567, 0.25], ["Be", "4c", 0, 0.5367, 0.25], ["Sc", "4a", 0, 0, 0], ["Se", "4c", 0, 0.9426, 0.25], ["Se", "8f", 0, 0.3807, 0.5692]], "relaxed_in": "r²SCAN", "starting_structure": "a calculated one from the Open Quantum Materials Database"}, "values": {"sites": {"K": {"Vzz_1e21_V_per_m2": -0.79, "asymmetry": 0.5, "isotope": "39K", "quadrupole_coupling_size_MHz": 1.15, "highest_NQR_line_MHz": 0.597}, "Be": {"Vzz_1e21_V_per_m2": -0.27, "asymmetry": 0.63, "isotope": "9Be", "quadrupole_coupling_size_MHz": 0.342, "highest_NQR_line_MHz": 0.182}, "Sc": {"Vzz_1e21_V_per_m2": 2.11, "asymmetry": 0.16, "Vzz_axis": "towards a neighbouring Se", "isotope": "45Sc", "quadrupole_coupling_size_MHz": 11.2, "highest_NQR_line_MHz": 2.4}, "Se1": {"Vzz_1e21_V_per_m2": 8.49, "asymmetry": 0.04}, "Se2": {"Vzz_1e21_V_per_m2": 8.39, "asymmetry": 0.01}}}, "ground_state": {"method": "r²SCAN", "program": "dft", "energy_above_hull_meV_per_atom": 6, "magnetic_order": "none"}, "run_times": {"this_property": ["r²SCAN single point with electric field gradients (12 atoms, 144 k-points): 11 s on 4 vCPUs (AMD EPYC)."]}}